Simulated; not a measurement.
{"formula": "W2MoMn3B4", "space_group": "Amm2", "property": "barrier to an atom's migration", "of": {"atom": "B", "mechanism": "interstitial", "path": "the easiest"}, "method": {"name": "r²SCAN in a supercell, on paths from nudged elastic bands in the learned potential PET-OMat", "program": "The DFT code, with UPET 0.3.1 and ASE 3.30 for the paths", "known_error": ""}, "notes": ["The barrier is the least energy, above the lowest form of one isolated interstitial, at which the hops that were found join into an endless path. The energy to make the interstitial, its binding to other defects, and zero-point motion are left out.", "The supercell has 80 atoms and repeats every 10.2 Å, with the crystal's lattice held. The interstitial is neutral, since the crystal is a metal.", "The potential's own figures, the hops' lengths and the size corrections come from structures that the learned potential PET-OMat relaxed and DFT didn't. The potential was trained on PBE.", "Each energy has its own size correction, for the strain between the defect and its periodic copies, which the potential finds in a cell of 320 atoms.", "PET-OMat takes no spins as input, and learned mostly from parallel ones.", "The search follows a limited number of forms and hops, and can miss a lower path.", "Fixed settings of the search for hops, unless a run says otherwise: BFGS relaxes the defect's forms to 0.015 eV/Å or for 150 steps, whichever comes first. Each hop is first relaxed halfway along, in up to 5 of the roomiest ways past the atoms in between. Only hops that may bear on a barrier, and a few more, get a band, by one of those ways. Another way gets one only if its middle lies below that band's top, so a lower way can be missed. A band starts with 5 to 9 images between its ends, and has springs of 1 eV/Å² and the improved tangent. FIRE moves it to 0.3 eV/Å or for 25 steps, and then, with its top image climbing and looser limits for the others, to 0.04 eV/Å or for 80 steps. A band that passes a resting place is split there. A top image that hasn't settled is then moved on its own, by BFGS. A hop is given up if its ends relax to other places, if over 0.12 eV/Å is left on its top image, or if an atom jumps over 2.2 Å between images. In a larger cell BFGS relaxes each form and saddle to 0.01 eV/Å or for 110 steps, with a saddle kept from moving along its unstable mode, or along its band if none is found. It counts as lost there if its fastest atom's distance to one of its 4 nearest neighbours changes by over 0.3 Å. Any band still running 120 minutes into the search is stopped, and so is any relaxation at 180 minutes.", "Fixed settings of the denser bands in PET-OMat: up to 12 hops that still have no saddle, and may decide the easiest path or the barrier that was asked for, get such bands from two starts, and keep the lower. Those have 7 to 35 images between their ends, whatever number the run has set, and springs of 5 eV/Å². FIRE moves them whole for up to 250 steps, and only then do their top images climb, by BFGS. They are given up 220 minutes into the search, and in this potential the search's other two limits on time are 180 minutes longer than usual.", "Fixed settings of DFT's correction of a hop: it takes up to 10 quasi-Newton steps, which start from the potential's force constants and move no atom over 0.2 Å. They end once the next is predicted to change the energy by under 0.02 eV, or 0.06 after the last that is allowed, and that change is added. A saddle whose first forces reach 0.15 eV/Å (rms) is also tested by a step off it, if any step is left.", "The values leave out spin–orbit coupling.", "The remaining notes are on the crystal's structure and ground state.", "r²SCAN can give a metal moments that are too large, or that the real one lacks, and can choose the wrong order."], "structure": {"cell": {"a": 3.14, "b": 8.105, "c": 8.061}, "sites": [["W", "4d", 0, 0.1771, 0], ["Mo", "2a", 0, 0, 0.3265], ["Mn", "2a", 0, 0, 0.6797], ["Mn", "4e", 0.5, 0.2464, 0.7493], ["B", "2b", 0.5, 0, 0.1134], ["B", "2b", 0.5, 0, 0.88], ["B", "4e", 0.5, 0.1108, 0.5088]], "relaxed_in": "r²SCAN", "starting_structure": "a calculated one, made by putting other elements into a structure from the Materials Project or the Crystallography Open Database and relaxing it with the learned potential PET-OMat"}, "values": {"barrier_eV": 2.0, "path_crosses_the_crystal": "along a", "hops_calculated_in_DFT": [{"between": "form A and form B", "length_Å": 2.53, "saddle_above_the_lowest_form_eV": 2.0}], "neighbours_of_the_moving_atom": {"at_the_limiting_saddle": "2 B at 1.72 to 1.81 Å and 2 Mn at 1.77 Å", "nearest_other_atom_there": "Mn at 2.30 Å", "nearest_B_there_had_they_not_moved": "1.61 to 1.81 Å"}, "size_correction_in_the_barrier_eV": -0.12, "by_the_learned_potential_alone": {"barrier_eV": 1.8, "energies_along_the_limiting_hop_without_size_correction_eV": [0.0, 0.53, 1.43, 1.92, 1.62, 0.92, 0.43], "limiting_hop_bows_by_Å": 0.0}}, "ground_state": {"method": "r²SCAN", "program": "dft", "energy_above_hull_meV_per_atom": 18, "magnetic_order": "antiferromagnetic"}, "notes_on_the_results": {"notes": ["As the potential relaxes it, without DFT, the interstitial can rest in several forms. Form A is at (0.00, 0.24, 0.75), with 3 Mn at 1.86 to 2.02 Å, 2 W at 2.13 Å and 1 Mo at 2.20 Å. Form B, which is 0.43 eV higher, is at (0.50, 0.00, 0.68), with 3 B at 1.67 to 1.72 Å and 4 Mn at 1.90 to 2.00 Å.", "The supercell's net moment is 0.4 μB with the interstitial at rest, and 1.3 at the saddle. Each was started from one pattern of spins, and other states of the spins or orbitals, which weren't searched, could shift the barrier.", "On the potential's interstitial and saddle, r²SCAN found forces of 0.18 eV/Å (rms). Relaxing them in r²SCAN moved atoms by up to 0.13 Å. That took 1 step for the interstitial and 4 steps for the saddle.", "Of 35 candidate hops, the potential has a finished band for 33. With no correction for the cell's size, it has the limiting hop's top at 1.92 eV. The lowest hops that this calculation left to the potential are one from form A to form A, of 3.84 Å along b, with its top at 1.25 eV; one from form A to form B, in which 2 atoms move together, by 3.52 and 2.71 Å, at 2.38 eV; one from form A to form A, in which 2 atoms move together, by 2.71 and 2.71 Å, at 2.38 eV. Those with no finished band include one from form A to form B, in which 2 atoms move, by 3.96 and 1.61 Å, whose roughly relaxed middle lies at 2.48 eV.", "No barrier is given for all three directions, since a calculation of the supercell couldn't be completed.", "In the supercell the potential has 1.92 eV for the saddle that limits its own easiest path, and on the same structures, with no atom moved, a second potential, MACE-MPA-0, has 1.95 eV."]}, "run_times": {"this_property": ["The learned potential PET-OMat, relaxations and nudged elastic bands for an interstitial's hops, then single points of the smaller cell in MACE-MPA-0 (81 atoms, at least 33 paths, minima and saddles relaxed again with 321 atoms): 4.3 h on 16 vCPUs (AMD EPYC).", "The learned potential PET-OMat, finite-difference Hessian to precondition DFT's steps, 2 runs (81 atoms): 35 to 36 s each on 4 vCPUs (Intel Xeon).", "r²SCAN single point, 8 runs (81 atoms, 4×4×4 k-mesh, spin-polarised): 2.8 to 17 min each on 16 vCPUs (Intel Xeon), summing to 57 min.", "Together these used 84 vCPU-hours."]}}